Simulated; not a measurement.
{"formula": "SiC", "space_group": "R3m", "property": "Raman spectrum", "method": {"name": "harmonic modes at Γ, from force constants, Born charges and Raman tensors by perturbation theory in r²SCAN, with Placzek's formula for a powder's areas at 532 nm and 300 K, off resonance", "program": "The DFT code, with our own scripts for the modes, their symmetries and their areas", "known_error": "In our tests on 40 insulators, half of 110 measured Raman lines were met within 1.4%, and nine in ten within 7%; the line of largest area was the one that is measured strongest in 8 of 10 crystals (whose spectra we took from memory), and no efficiency was set against a measured one."}, "notes": ["Strongest means of largest area. Widths aren't calculated, and a narrow line may stand taller.", "Only a few kinds of bond are examined in naming a mode's motion, so it may also stretch others.", "Stability away from Γ wasn't calculated.", "The remaining notes are on the crystal's structure and ground state.", "The gap in r²SCAN is typically 20 to 30% too narrow, by our tests."], "values": {"lines_allowed_by_symmetry": 34, "strongest_line_cm-1": 787, "strongest_line_percent_of_area": 35, "strongest_line_efficiency_1e-9_per_cm_per_sr": 54, "total_efficiency_1e-9_per_cm_per_sr": 160, "lines": [{"frequency_cm-1": 103, "symmetry": "E", "area_percent_of_strongest": "<1", "kinetic_energy_and_motion": "Si 71%, C 29%"}, {"frequency_cm-1": 104, "symmetry": "E", "area_percent_of_strongest": "<1", "kinetic_energy_and_motion": "Si 71%, C 29%"}, {"frequency_cm-1": 185, "symmetry": "E", "area_percent_of_strongest": "<1", "kinetic_energy_and_motion": "Si 72%, C 28%"}, {"frequency_cm-1": 189, "symmetry": "E", "area_percent_of_strongest": 9, "kinetic_energy_and_motion": "Si 72%, C 28%"}, {"frequency_cm-1": 193, "symmetry": "A1", "area_percent_of_strongest": "<1", "kinetic_energy_and_motion": "Si 71%, C 29%"}, {"frequency_cm-1": 194, "symmetry": "A1", "area_percent_of_strongest": "<1", "kinetic_energy_and_motion": "Si 71%, C 29%"}, {"frequency_cm-1": 241, "symmetry": "E", "area_percent_of_strongest": "<1", "kinetic_energy_and_motion": "Si 74%, C 26%"}, {"frequency_cm-1": 243, "symmetry": "E", "area_percent_of_strongest": "<1", "kinetic_energy_and_motion": "Si 74%, C 26%"}, {"frequency_cm-1": 268, "symmetry": "E", "area_percent_of_strongest": 5, "kinetic_energy_and_motion": "Si 75%, C 25%"}, {"frequency_cm-1": 268, "symmetry": "E", "area_percent_of_strongest": 3, "kinetic_energy_and_motion": "Si 75%, C 25%"}, {"frequency_cm-1": 367, "symmetry": "A1", "area_percent_of_strongest": "<1", "kinetic_energy_and_motion": "Si 75%, C 25%"}, {"frequency_cm-1": 371, "symmetry": "A1", "area_percent_of_strongest": "<1", "kinetic_energy_and_motion": "Si 74%, C 26%"}, {"frequency_cm-1": 510, "symmetry": "A1", "area_percent_of_strongest": "<1", "kinetic_energy_and_motion": "Si 82%, C 18%"}, {"frequency_cm-1": 513, "symmetry": "A1", "area_percent_of_strongest": "<1", "kinetic_energy_and_motion": "Si 82%, C 18%"}, {"frequency_cm-1": 600, "symmetry": "A1", "area_percent_of_strongest": 2, "kinetic_energy_and_motion": "Si 96%"}, {"frequency_cm-1": 602, "symmetry": "A1", "area_percent_of_strongest": "<1", "kinetic_energy_and_motion": "Si 96%"}, {"frequency_cm-1": 769, "symmetry": "E", "area_percent_of_strongest": "<1", "kinetic_energy_and_motion": "C 74%, Si 26%; stretches Si–C"}, {"frequency_cm-1": 770, "symmetry": "E", "area_percent_of_strongest": 4, "kinetic_energy_and_motion": "C 74%, Si 26%; stretches Si–C"}, {"frequency_cm-1": 774, "symmetry": "E", "area_percent_of_strongest": "<1", "kinetic_energy_and_motion": "C 73%, Si 27%; stretches Si–C"}, {"frequency_cm-1": 776, "symmetry": "E", "area_percent_of_strongest": 48, "kinetic_energy_and_motion": "C 73%, Si 27%; stretches Si–C"}, {"frequency_cm-1": 786, "symmetry": "E", "area_percent_of_strongest": 49, "kinetic_energy_and_motion": "C 73%, Si 27%; stretches Si–C"}, {"frequency_cm-1": 787, "symmetry": "A1", "area_percent_of_strongest": 100, "kinetic_energy_and_motion": "C 70%, Si 30%; stretches Si–C"}, {"frequency_cm-1": 789, "symmetry": "E", "area_percent_of_strongest": 2, "kinetic_energy_and_motion": "C 73%, Si 27%; stretches Si–C"}, {"frequency_cm-1": 796, "symmetry": "E", "area_percent_of_strongest": 1, "kinetic_energy_and_motion": "C 71%, Si 29%; stretches Si–C"}, {"frequency_cm-1": 797, "symmetry": "E", "area_percent_of_strongest": 5, "kinetic_energy_and_motion": "C 71%, Si 29%; stretches Si–C"}, {"frequency_cm-1": 800, "symmetry": "E", "area_percent_of_strongest": 54, "kinetic_energy_and_motion": "C 70%, Si 30%; stretches Si–C"}, {"frequency_cm-1": 852, "symmetry": "A1", "area_percent_of_strongest": "<1", "kinetic_energy_and_motion": "C 96%; stretches Si–C"}, {"frequency_cm-1": 853, "symmetry": "A1", "area_percent_of_strongest": 1, "kinetic_energy_and_motion": "C 96%; stretches Si–C"}, {"frequency_cm-1": 892, "symmetry": "A1", "area_percent_of_strongest": "<1", "kinetic_energy_and_motion": "C 82%, Si 18%; stretches Si–C"}, {"frequency_cm-1": 893, "symmetry": "A1", "area_percent_of_strongest": "<1", "kinetic_energy_and_motion": "C 82%, Si 18%; stretches Si–C"}, {"frequency_cm-1": 932, "symmetry": "A1", "area_percent_of_strongest": "<1", "kinetic_energy_and_motion": "C 74%, Si 26%; stretches Si–C"}, {"frequency_cm-1": 938, "symmetry": "A1", "area_percent_of_strongest": "<1", "kinetic_energy_and_motion": "C 75%, Si 25%; stretches Si–C"}, {"frequency_cm-1": 962, "symmetry": "A1", "area_percent_of_strongest": "<1", "kinetic_energy_and_motion": "C 71%, Si 29%; stretches Si–C"}, {"frequency_cm-1": 963, "symmetry": "A1", "area_percent_of_strongest": "<1", "kinetic_energy_and_motion": "C 71%, Si 29%; stretches Si–C"}], "optical_modes_by_where_symmetry_allows_them": {"Raman and infrared": "17A1 + 17E"}, "mean_electronic_permittivity": 6.62}, "measured": ["Measured on SiC (α): electronic permittivity 6.7 (from n squared).", "Measured on SiC (phase not stated): electronic permittivity 6.7 (approximate)."], "structure": {"cell": {"a": 3.078, "c": 68.004}, "sites": [["Si", "3a", 0, 0, 0], ["Si", "3a", 0, 0, 0.0741], ["Si", "3a", 0, 0, 0.1482], ["Si", "3a", 0, 0, 0.2223], ["Si", "3a", 0, 0, 0.2963], ["Si", "3a", 0, 0, 0.4445], ["Si", "3a", 0, 0, 0.5926], ["Si", "3a", 0, 0, 0.7037], ["Si", "3a", 0, 0, 0.8519], ["C", "3a", 0, 0, 0.0278], ["C", "3a", 0, 0, 0.1019], ["C", "3a", 0, 0, 0.1759], ["C", "3a", 0, 0, 0.25], ["C", "3a", 0, 0, 0.3241], ["C", "3a", 0, 0, 0.4723], ["C", "3a", 0, 0, 0.6205], ["C", "3a", 0, 0, 0.7316], ["C", "3a", 0, 0, 0.8797]], "relaxed_in": "r²SCAN", "starting_structure": "a measured one from the Crystallography Open Database"}, "ground_state": {"method": "r²SCAN", "program": "dft", "energy_above_hull_meV_per_atom": 0, "magnetic_order": "none"}, "notes_on_the_results": {"notes": ["A spectrum might not resolve the strongest and the lines at 785.9 and 788.8 cm⁻¹. As one line, they would have an efficiency of 81.8 × 10⁻⁹ per cm and steradian, but only vibrations that symmetry makes equal count as one line here.", "In the vibration at 787 cm⁻¹, with the largest move of an atom taken as 0.1 Å, the first-order changes of length include −0.05 to +0.14 Å for Si–C (1.88 to 1.89 Å long).", "For the three strongest lines, the sites with at least 15% of the kinetic energy are: none in the A1 line at 787 cm⁻¹; none in the E line at 800 cm⁻¹; C5 (34%) in the E line at 786 cm⁻¹. An element's sites are numbered in the structure's order.", "Polar modes are given at their transverse frequencies, with only the Raman area that is scattered within about 15 cm⁻¹ of those. Their longitudinal and oblique waves scatter at other frequencies, up to 978 cm⁻¹, and are left out of the lines, the total and the shares."]}, "run_times": {"this_property": ["r²SCAN DFPT Γ-point phonons, permittivity and Born charges with their ground state (18 atoms, 64 k-points, further k-points of its own for the field's response): 91 s on 4 vCPUs (Intel Xeon 6975P-C).", "r²SCAN DFPT Raman tensors and χ⁽²⁾ with their ground state (18 atoms, 25 k-points, 675-point k-mesh for the density and further k-points of its own for the field's response): 2.3 min on 16 vCPUs (AMD EPYC).", "Together these used 43 vCPU-minutes."]}}